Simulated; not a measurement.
{"formula": "Cs2BeCrS4", "space_group": "Fddd", "property": "electric field gradients and quadrupole couplings", "method": {"name": "r²SCAN+rVV10", "program": "dft", "known_error": "In our tests on 74 crystals, none a known magnet or with a U, 83 quadrupole couplings lay typically 10% from the measured ones, but small ones can be far off, and in four salts with nearly degenerate d orbitals Fe's Mössbauer splittings were mostly 1.6 to 3 times too large."}, "notes": ["The gradients are for atoms at rest. Vzz is the tensor's principal value of largest size. A coupling is the size of eQVzz/h, for the isotope's tabulated quadrupole moment Q (Stone, IAEA, INDC(NDS)-0833, 2021).", "The gradients are those of the magnetic state, whose order, uneven filling of the orbitals or slight distortion can give a site a gradient or an asymmetry that the structure's symmetry forbids. Where it makes a site's atoms differ, the largest is given. An NQR line leaves out the hyperfine field of that order, which would split it.", "The remaining notes are on the crystal's structure and ground state.", "Without a U, the gap in r²SCAN+rVV10 of a compound with moments on an open d shell can be several times too narrow.", "r²SCAN+rVV10 can choose the wrong magnetic order, or give one to a crystal that really has none."], "structure": {"origin_choice": 2, "cell": {"a": 5.477, "b": 13.528, "c": 24.367}, "sites": [["Cs", "16g", 0.125, 0.125, 0.4486], ["Be", "8a", 0.125, 0.125, 0.125], ["Cr", "8b", 0.125, 0.125, 0.625], ["S", "32h", 0.1194, 0.2888, 0.3264]], "relaxed_in": "r²SCAN+rVV10", "starting_structure": "a calculated one from the Alexandria database"}, "values": {"sites": {"Cs": {"Vzz_1e21_V_per_m2": 4.08, "asymmetry": 0.3, "isotope": "133Cs", "quadrupole_coupling_size_MHz": 0.338, "highest_NQR_line_MHz": 0.072}, "Be": {"Vzz_1e21_V_per_m2": -0.046, "asymmetry": 0.42, "isotope": "9Be", "quadrupole_coupling_size_MHz": 0.058, "highest_NQR_line_MHz": 0.03}, "Cr": {"Vzz_1e21_V_per_m2": -1.98, "asymmetry": 0.01, "isotope": "53Cr", "quadrupole_coupling_size_MHz": 7.17, "highest_NQR_line_MHz": 3.58}, "S": {"Vzz_1e21_V_per_m2": -4.31, "asymmetry": 0.61, "Vzz_axis": "at 89° to its shortest bond (to Be)", "isotope": "33S", "quadrupole_coupling_size_MHz": 7.23, "highest_NQR_line_MHz": 3.83}}}, "ground_state": {"method": "r²SCAN+rVV10", "program": "dft", "energy_above_hull_meV_per_atom": 17, "magnetic_order": "antiferromagnetic"}, "notes_on_the_results": {"notes": ["By Löwdin's projections, S's p orbital along the axis of Vzz holds 1.63 electrons, and the two across it 1.47 each on average. These counts move charge from anions to cations, so they compare only between sites with like neighbours, and to about 0.03 electron. In our tests an imbalance of under 0.2 electron followed the gradient poorly."]}, "run_times": {"this_property": ["r²SCAN+rVV10 single point with electric field gradients (32 atoms, 60 k-points, spin-polarised): 54 s on 16 vCPUs (AMD EPYC).", "r²SCAN+rVV10 single point (32 atoms, 60 k-points, spin-polarised): 51 s on 16 vCPUs (AMD EPYC).", "Together these used 28 vCPU-minutes."]}}